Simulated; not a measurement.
{"formula": "Mg2TeSe", "space_group": "P3m1", "property": "point defect", "of": {"defect": "F on Se's site"}, "method": {"name": "r²SCAN+rVV10 supercell at one k-point, searched from several starting structures in PBEsol, corrected for its size, and set against HSE06's band edges", "program": "VASP 6.6.1, with our DFT code for the band edges and the permittivity, and pydefect 0.10.1 for the correction"}, "notes": ["Charges from +1 to −1 were calculated, in a supercell of 48 atoms whose images lie 11.3 Å apart. There, at one mean-value k-point, away from Γ, VASP relaxed eleven defect structures with PBEsol, and then, with r²SCAN+rVV10, the best at each charge that the defect held. A relaxation stops, often at its first step in the second functional, once it is predicted to gain under 4 meV more in the first or 8 meV in the second, and that gain is counted. One that runs out of steps may have up to 50 meV left. The size correction (after Kumagai and Oba) uses a static permittivity of 7.0 to 7.5 by axis.", "The remaining notes are on the crystal's structure and ground state.", "The gap in r²SCAN+rVV10 is typically 20 to 30% too narrow, by our tests.", "With spin–orbit coupling a gap in r²SCAN+rVV10 is usually too narrow, so it needn't be nearer the real one than the gap without."], "caution": "Some of these results are doubtful; see the notes after them.", "structure": {"cell": {"a": 4.38, "c": 7.116}, "sites": [["Mg", "1a", 0, 0, 0], ["Mg", "1b", "1/3", "2/3", 0.4598], ["Te", "1a", 0, 0, 0.6073], ["Se", "1b", "1/3", "2/3", 0.0989]], "relaxed_in": "r²SCAN+rVV10", "starting_structure": "a calculated one from the Alexandria database"}, "values": {"host_band_gap_eV": 2.67, "stable_charges": [1, 0, -1], "transition_levels": [{"charges": "+1/0", "above_valence_band_eV": 2.23, "below_conduction_band_eV": 0.44}, {"charges": "0/-1", "above_valence_band_eV": 2.24, "below_conduction_band_eV": 0.43}], "formation_energy_with_fermi_level_at_valence_band_top_eV": {"+1": -0.23, "0": 2.0, "-1": 4.24}, "formation_energy_with_fermi_level_in_mid_gap_eV": 1.11, "growth_for_these_energies": {"favours_the_defect": "most", "chemical_potentials_from_elements_at_0_K_eV": {"F": -5.81, "Se": -2.95}, "in_equilibrium_with": ["the phases into which the crystal would decompose, in its place", "elemental Mg", "solid MgSe from the Materials Project", "solid MgF₂ from the Materials Project"]}, "unpaired_electrons": {"+1": 0, "0": 1, "-1": 0}, "capture_of_a_carrier": {"charge_before": 0, "captures": "hole", "zero_phonon_line_eV": 2.23, "relaxation_energy_eV": 1.37, "mean_phonon_energy_meV": 23, "huang_rhys_factor": 60.5, "classical_barrier_to_nonradiative_capture_eV": 0.14, "emission_peak_if_radiative_eV": 0.87, "emission_width_at_300_K_eV": 0.64}}, "ground_state": {"method": "r²SCAN+rVV10", "program": "our DFT code", "energy_above_hull_meV_per_atom": 35, "magnetic_order": "none"}, "notes_on_the_results": {"notes": ["Aligned by the mean electrostatic potential, HSE06's valence-band top lies 0.28 eV below r²SCAN+rVV10's, and its conduction-band bottom 0.02 eV above r²SCAN+rVV10's, whose gap is 2.36 eV with the supercell's settings. These values leave out spin–orbit coupling, which narrows the ground state's gap by 0.26 eV. Unless it is said below, a deep level stays put while those edges move, so its depth changes by that edge's shift.", "At a charge of +1, it has 2 Mg at 1.92 Å, where Se had 4 Mg at 2.57 to 2.63 Å (of which 2 Mg are now 4.09 to 4.16 Å away), and lies 1.0 Å off the site, and 2 Mg atoms have moved 0.8 Å away from the defect's site. At a charge of 0, with one unpaired electron and 57% of the atoms' spin on two Mg, one Te and one F, it has 3 Mg at 2.06 to 2.22 Å, where Se had 4 Mg at 2.57 to 2.63 Å (of which 1 Mg is now 3.78 Å away), and lies 1.0 Å off the site. At a charge of −1, it has 3 Mg at 2.00 to 2.22 Å, where Se had 4 Mg at 2.57 to 2.63 Å (of which 1 Mg is now 3.69 Å away), and lies 1.3 Å off the site, and one Mg atom has moved 0.8 Å towards the defect's site.", "These energies put the crystal 35 meV per atom above its competing phases of other formulas, so it is taken as level with them, which narrows the chemical potentials' range or fixes them.", "At a charge of 0 the defect can capture a hole from the valence-band top, which frees 2.23 eV. The atoms then move, by 10.6 amu^½ Å in mass-weighted distance, and give 1.37 eV to phonons, so the emission peaks at 0.87 eV. Of that relaxation, 0.13 eV is the correction for the cell's size, mostly for the ions' polarisation beyond it. The motion and its forces are only those within the cell. By the forces that set off that motion, the phonons' mean energy is 23 meV, and so the Huang–Rhys factor is 60. That makes the band 0.41 eV wide at half its height in the cold, and 0.64 eV at 300 K. The two states' parabolas cross 0.14 eV up, which is the classical barrier to capture without light. Any error in HSE06's gap passes into these energies. Stiff modes rule the phonons' mean energy, so the Huang–Rhys factor is a lower bound. In our tests in GaN, this method's emission peaks were 0.15 to 0.9 eV too low.", "F₂ is taken as no richer than at 1000 K and 1 bar, and all else is at 0 K. With the Fermi level less than 0.23 eV above the valence-band top its energy is below zero, so it would form until it had pushed the Fermi level back.", "The charge 0 is stable by only 0.01 eV, which is within this method's error, so it may not be stable at all. Only the nearest neighbours are listed, so longer bonds may be left out. HSE06 often makes so wide a gap too narrow, by a few tenths of an eV or, in the widest, by over 2 eV, so levels may lie further from one edge or both than is given, and one just inside the true gap may be missed. The edges' error also passes into the formation energies of charged states, and of those with a shallow or localised carrier.", "The remaining notes are on the crystal's structure and ground state.", "Another structure of this formula, one from Alexandria in space group I-42d, lies 12 meV per atom below the crystal."], "on_the_method": {"known_error": "Twenty donors' levels were 0.15 eV from measured ones on average, but the seven deeper than 0.1 eV were 0.4 off and the worst 1.4; formation energies were 0.5 eV off for Schottky and Frenkel pairs, nearly all in halides, and a like calculation of neutral oxygen vacancies was 0.8 eV off."}}, "run_times": {"this_property": ["Our DFT code, r²SCAN single point, 2 runs (4 atoms): 6 s (108 k-points) and 11 s (450 k-points) on 4 vCPUs (AMD EPYC).", "Our DFT code, r²SCAN single point with band energies, 2 runs (4 atoms, 108 k-points): 6 s (bands at 7 k-points) and 11 s (bands at 68 k-points) on 4 vCPUs (AMD EPYC).", "Our DFT code, HSE06 single point (4 atoms, 108 k-points): 12 s on 16 vCPUs (AMD EPYC).", "Our DFT code, r²SCAN single point with band energies (4 atoms, 196 k-points, bands at 4 k-points): 8 s on 4 vCPUs (Intel Xeon).", "Our DFT code, r²SCAN DFPT Γ-point phonons, permittivity and Born charges with their ground state (4 atoms, 144 k-points, further k-points of its own for the field's response): 42 s on 4 vCPUs (AMD EPYC).", "pydefect, finite-size charge corrections, 12 runs: 2 s each on 4 vCPUs, summing to 24 s.", "Its runs, timed or not, include those on the perfect crystal, and any on an element, but not those behind its hull of competing phases."]}}